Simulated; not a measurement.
{"formula": "NaBaNbSe4", "space_group": "P2_1/m", "property": "refractive index and optical absorption", "method": {"name": "r²SCAN+rVV10 by independent particles, moved to HSE06's gap, without excitons, local fields, phonons or spin–orbit coupling", "program": "dft", "known_error": "In our tests on 54 crystals with direct gaps over 1.2 eV, it missed the refractive index measured below the gap by 3% on average, while Abbe numbers were about a quarter too high, and absorption near the edge was often only half the measured."}, "notes": ["The onsets share the error of HSE06's gap. In our tests on 150 semiconductors to which it gave 1 to 4 eV, HSE06 missed the measured gap by 0.3 eV on average, and was up to about 1 eV too narrow in ionic ones.", "The remaining notes are on the crystal's structure and ground state.", "The gap in r²SCAN+rVV10 is typically 20 to 30% too narrow, by our tests."], "values": {"refractive_index_at_long_wavelengths": 2.49, "electronic_permittivity": 6.22, "refractive_index_at_589_nm": 2.81, "refractive_index_at_589_nm_by_polarisation": {"at 27° from a": 2.72, "along b": 2.85, "at 45° from c": 2.87}, "birefringence_at_long_wavelengths": 0.1, "birefringence_at_589_nm": 0.153, "abbe_number": null, "onset_of_direct_absorption_at_1_per_μm_eV": 2.51, "onset_above_band_gap_eV": 0.3, "onset_of_direct_absorption_at_10_per_μm_eV": 2.74, "direct_absorption_at_589_nm_per_μm": 0, "efficiency_of_an_ideal_solar_cell_0.5_μm_thick_by_direct_absorption_percent": 11.1}, "structure": {"cell": {"a": 7.041, "b": 7.104, "c": 8.801, "beta": 107.75}, "sites": [["Na", "2e", 0.232, 0.25, 0.0526], ["Ba", "2e", 0.2585, 0.25, 0.5643], ["Nb", "2e", 0.7769, 0.25, 0.1854], ["Se", "2e", 0.5855, 0.25, 0.3711], ["Se", "2e", 0.5856, 0.25, 0.9128], ["Se", "4f", -0.0047, 0.0102, 0.7558]], "relaxed_in": "r²SCAN+rVV10", "starting_structure": "a calculated one from the Alexandria database"}, "ground_state": {"method": "r²SCAN+rVV10", "program": "dft", "energy_above_hull_meV_per_atom": 17, "magnetic_order": "none"}, "notes_on_the_results": {"notes": ["Every transition is moved up by 0.48 eV, which makes the least direct gap 2.26 eV, as in HSE06. The band gap in HSE06 is 2.21 eV, and without phonons nothing is absorbed between the two.", "The transition across r²SCAN+rVV10's least direct gap, at Γ, is forbidden or nearly so: its Kane energy 2|p|²/m is under 0.01 eV. The first transition at that point whose mean Kane energy is 1 eV or more lies 0.45 eV higher.", "Some polarisation reaches 1 per μm at 2.49 eV, and at 2.70 eV all of them do, a spread of 0.22 eV. The first polarisation lies along b and the last perpendicular to the bc plane, 90° apart.", "Up to 9 eV, the mean ε₂, smoothed by 0.1 eV, has peaks of 7.3 at 3.3 eV, 7.1 at 4.3 eV, 6.2 at 6.0 eV and 4.3 at 7.7 eV.", "The mean index rises by 0.5174 from 656 to 486 nm, for an Abbe number of 3.5, which doesn't count, since the crystal absorbs at or near those wavelengths.", "Sunlight (AM1.5G) offers 10.4 mA/cm² above the band gap of 2.21 eV, of which a film 500 nm thick on a mirror, with no reflection at its front, absorbs 6.3. With only the radiative loss of a perfect absorber with that gap, a film's efficiency would be 11.1%."]}, "run_times": {"this_property": ["HSE06 single point with band energies (14 atoms, 24 k-points, bands at 4 k-points): 29 s on 16 vCPUs (Intel Xeon).", "r²SCAN+rVV10 single point with independent-particle optics (14 atoms, 40 k-points, 190 bands, k·p interpolation between the k-points): 98 s on 4 vCPUs (Intel Xeon).", "r²SCAN+rVV10 single point with independent-particle optics (14 atoms, 40 k-points, 1 k-point for the optics, 47 empty bands): 51 s on 4 vCPUs (Intel Xeon).", "Together these used 18 vCPU-minutes."]}}